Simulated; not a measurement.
{"formula": "Y4Sc", "space_group": "I4/mmm", "property": "magnetic ground state among collinear orders", "method": {"name": "r²SCAN", "program": "dft", "known_error": "On metals with no moment on V to Ni or in an f shell in our tests, it told rightly whether a magnet has a net moment or is an antiferromagnet in 4 of 7, gave moments to 7 of 18 that have no magnetic order, and made weak magnets' moments several times too large. Its competing phases and elements may have used any of our builds. Put on one zero, their energies agreed within 0.13 meV per atom in nine of ten, but about one magnetic run in fifty ended in another state."}, "notes": ["The moments are spins alone, and a site's is that within a sphere whose radius is about 0.4 of its atom's shortest bond.", "A label such as Y2 counts that element's sites, in the structure's order.", "The polarisation is averaged over about 0.1 eV.", "r²SCAN can give a metal moments that are too large, or that the real one lacks, and can choose the wrong order."], "caution": "Some of these results are doubtful; see the notes after them.", "structure": {"cell": {"a": 3.682, "c": 23.338}, "sites": [["Y", "4e", 0, 0, 0.1983], ["Y", "4e", 0, 0, 0.4041], ["Sc", "2a", 0, 0, 0]], "relaxed_in": "r²SCAN", "starting_structure": "a calculated one from the Alexandria database"}, "values": {"magnetic_order": "ferromagnetic", "kind_of_order_is_decided_in_this_method": true, "net_moment_μB_per_formula_unit": 0.6, "magnetisation_T": 0.044, "site_moments_μB": {"Y2": -0.15, "Sc": 0.72}, "spin_polarisation_at_fermi_level_percent": 20, "list_of_orders": [{"order": "parallel spins", "energy_meV_per_magnetic_atom": 0}, {"order": "spins opposed in all of the Y1–Y1 pairs at 3.55 Å (0.3 μB on only half of the Y)", "energy_meV_per_magnetic_atom": 44}, {"order": "spins opposed in all of the Y1–Y1 pairs at 3.55 Å (0.3 μB on Y)", "energy_meV_per_magnetic_atom": 79}, {"order": "parallel spins (0.5 μB on only half of the Sc)", "energy_meV_per_magnetic_atom": 100}]}, "ground_state": {"method": "r²SCAN", "program": "dft", "energy_above_hull_meV_per_atom": 68}, "notes_on_the_results": {"notes": ["By their coarse meshes of k-points, the list's energies can be several meV off.", "This is the lowest state found from six collinear starts. The list's distances and energies, per Sc, are from rougher runs with fewer k-points, on the structure relaxed from parallel spins. With the two compared states relaxed and with the full k-points, the best other state of short period lies 39 meV per Sc higher. An order that turns over less often, as with two layers up and two down, or unevenly, as with one spin in four, lies closer to parallel spins, at +19.0 meV per Sc with the full k-points, but isn't counted as the best other state. The list leaves out the state without moments, which lies at +226.", "The best other state, which lay at +79 meV per Sc in the rougher runs, has relaxed into a structure that differs from the ground state's by a strain of up to 3.6% and shifts of up to 0.09 Å. A start with parallel spins that is relaxed from there reaches no clearly lower form."]}}